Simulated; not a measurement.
{"fragment": "SiN", "formula": "SiN", "face": "RuAl(100)", "about": "Part of a survey of atoms and small clusters of C, B, Si and P, some with N or O, which a precursor or co-reactant might leave in the thermal atomic layer deposition of RuAl on itself. The slab was cut from the crystal at rev-vdW-DF2's lattice (a = 2.993 Å), and is 8.8 Å thick, with its lowest 57% of atoms held and Al outermost. In rev-vdW-DF2 it had the lowest surface energy of 8 endings of 5 low-index faces that aren't polar, each in its smallest cell, at chemical potentials midway between those of the film's equilibria with its two neighbouring solids. In rev-vdW-DF2's tests of this slab with Cl, CO and an adatom, a finer k-mesh than the energies' moved an energy of adsorption by up to 0.02 eV (0.9%), a wider cell (where the site was the same) by 0.02 eV (0.9%), and more held layers by 0.02 eV (1.2%), where the percentages are of those energies' mean size.", "method": "Plane-wave PAW DFT. rev-vdW-DF2 made the structures and vibrations, from starts that learned potentials proposed, and r²SCAN+rVV10, optB88-vdW and RPBE are single points on those structures. optB88-vdW is close kin to rev-vdW-DF2, so their agreement shows little, and RPBE has no dispersion, so it binds large fragments too weakly. A star marks what is adsorbed. Each fragment is alone in its cell on a clean face, where a film that grows is crowded and rough. Energies are electronic, with no zero-point energy unless they say so. The slab is Al48Ru36, with its lowest 48 atoms held, in a cell of 1.07 nm² by 25 Å, with a dipole correction. Its k-mesh is 2×2 shifted for structures and 3×3 for energies, which are extrapolated from a Gaussian smearing of 0.2 eV. Each energy had a search for lower electronic states. rev-vdW-DF2's also tested for a magnet, and the other methods have spin only where it found one. Free molecules and solids were relaxed in rev-vdW-DF2 too, in cells and meshes of their own, and each method has one cutoff for them and the slab. Atoms count as bonded within 1.22 times the sum of their covalent radii plus 0.1 Å, and hollows of different stacking aren't told apart. Wavenumbers are with the slab held still, so by the reduced mass the stretch of a bond to one of its atoms is too low, by up to about half where that atom is much the lighter.", "search": "The learned potential PET-MAD relaxed 40 starts, which were made by docking it at random sites. It then tried 16 changes to the lowest. Another learned potential relaxed 48 more starts. DFT relaxed 2 of the proposed structures.", "known_errors": ["Against 9 binding energies of H, O and small molecules on Ru, Rh and Ir, derived from measurements, the mean absolute error was 0.33 eV (29% of the mean size) in rev-vdW-DF2, 0.49 (43%) in r²SCAN+rVV10, 0.33 (29%) in optB88-vdW and 0.29 (25%) in RPBE. In rev-vdW-DF2, all of them were too strong. RPBE's error is mostly that of NH₃ and two alkanes, which it binds too weakly or not at all. In rev-vdW-DF2, 7 differences between them of over 0.2 eV (0.61 on average) were 25% off, and 100% had the right sign. So rev-vdW-DF2 missed our pass mark (0.2 eV and 25%, with differences under 50% off and 85% right in sign). Trends between faces are barely tested. No measured case had a halogen, a precursor or a large ligand, or was on Mo or a compound.", "No measured case had B, Si, P, a bare cluster or a C–C scission, and the error in an energy of formation grows with each atom.", "A random 75 early fragments were searched again, about three times as hard and from another seed. In rev-vdW-DF2 that found a state over 0.1 eV lower (3% of a mean formation energy) in 6 of them, by at most 0.8 eV. The larger ones among them had had about 50 to 65 starts on PET-MAD, where later ones have 112."], "formation_energy_eV": {"reaction": "NH3(g) + SiH4(g) → SiN* + 3.5 H2(g)", "rev-vdW-DF2": 0.0, "r²SCAN+rVV10": 0.33, "optB88-vdW": -0.08, "RPBE": 0.6, "range": "0.68 eV, 269% of their mean size (0.41 eV without RPBE)", "signs": "differ"}, "in_rev-vdW-DF2": {"bonded": "N to 2 Al and 1 Ru; Si to 2 Al and 1 Ru", "bonds_to_the_slab_Å": {"N1–Al(s)": [1.89, 1.89], "N1–Ru(s)": [2.42], "Si2–Al(s)": [2.42, 2.42], "Si2–Ru(s)": [2.83]}, "own_bonds_Å": {"N1–Si2": 1.76}, "bader_charge_e": -2.19, "bader_charges_e": {"N1": -2.09, "Si2": -0.1}, "work_function_eV": {"clean": 3.36, "with_it": 3.86}, "d_band_centre_of_the_bonded_atoms_when_clean_eV": -1.24, "largest_move_of_a_slab_atom_Å": 0.24, "wavenumbers_cm-1": "211 262 299 389 546 759", "poses_and_their_eV_above_it_on_the_structures_mesh": [["N to 2 Al and 1 Ru; Si to 2 Al and 1 Ru", 0.0], ["N to 1 Al", 0.91]], "structure_Å": "N1 0.00 0.00 1.12; Si2 0.93 1.39 1.64; Ru(s) 0.55 0.83 -1.10; Al(s) -1.59 0.33 0.13; Al(s) 0.91 -1.34 0.13; Al(s) 2.81 1.21 0.14; Al(s) 0.04 3.06 0.14"}, "run_times": ["a search for a fragment's poses with the learned potential PET-MAD (86 atoms): 76 s on 16 vCPUs (AMD EPYC).", "relaxations with a learned potential, and not DFT (86 atoms): 4 s on one shared H100.", "rev-vdW-DF2 relaxation of a slab, 3 runs (84 to 86 atoms): 28 to 102 s each on 16 vCPUs (AMD EPYC, Intel Xeon).", "rev-vdW-DF2 single point on a slab, with a search for lower electronic states, 3 runs (84 to 86 atoms): 19 to 620 s each on 16 vCPUs (AMD EPYC, Intel Xeon).", "r²SCAN+rVV10 single point on a slab, with a search for lower electronic states, 2 runs (84 to 86 atoms): 89 to 392 s each on 16 vCPUs (AMD EPYC, Intel Xeon).", "optB88-vdW single point on a slab, with a search for lower electronic states, 2 runs (84 to 86 atoms): 36 to 42 s each on 16 vCPUs (AMD EPYC).", "RPBE single point on a slab, with a search for lower electronic states, 2 runs (84 to 86 atoms): 21 to 31 s each on 16 vCPUs (AMD EPYC).", "rev-vdW-DF2 force constants of an adsorbate by finite differences in the DFT code (86 atoms): 151 s on 16 vCPUs (AMD EPYC)."]}